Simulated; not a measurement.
{"formula": "CuC3H6S3I", "space_group": "P-1", "property": "refractive index and optical absorption", "method": {"name": "r²SCAN+rVV10 by independent particles, moved to HSE06's gap, without excitons, local fields, phonons or spin–orbit coupling", "program": "dft", "known_error": "In our tests on 54 crystals with direct gaps over 1.2 eV, it missed the refractive index measured below the gap by 3% on average, while Abbe numbers were about a quarter too high, and absorption near the edge was often only half the measured."}, "notes": ["Local fields would lower the index and the absorption most for light polarised perpendicular to its chains. If p, d or f levels of I form a band edge, spin–orbit coupling mixes them, which can brighten a weak or forbidden transition, though not one that parity forbids, and can shrink the spread between polarisations.", "The onsets share the error of HSE06's gap. In our tests on 80 compounds of Cu or Ag, HSE06 missed the measured gap by 0.35 eV on average, and was usually too narrow.", "The remaining notes are on the crystal's structure and ground state.", "r²SCAN binds monovalent Cu in halides too weakly against divalent Cu and the metal, by 0.3 to 0.5 eV for each Cu atom in our tests against measurement. So it makes the real CuCl, CuBr and CuI unstable, and halides with less Cu too stable.", "r²SCAN+rVV10 puts Cu's and Ag's filled d levels too high, so such a compound's gap is typically 0.6 to 1.1 eV too narrow, and can close."], "caution": "Some of these results are doubtful; see the notes after them.", "values": {"refractive_index_at_long_wavelengths": 2.05, "electronic_permittivity": 4.21, "refractive_index_at_589_nm": 2.19, "refractive_index_at_589_nm_by_polarisation": {"at 22° from a": 1.91, "at 42° from b": 2.18, "at 33° from c": 2.46}, "birefringence_at_long_wavelengths": 0.384, "birefringence_at_589_nm": 0.553, "abbe_number": null, "onset_of_direct_absorption_at_1_per_μm_eV": 2.38, "onset_above_band_gap_eV": 0.24, "onset_of_direct_absorption_at_10_per_μm_eV": 2.83, "direct_absorption_at_589_nm_per_μm": 0, "efficiency_of_an_ideal_solar_cell_0.5_μm_thick_by_direct_absorption_percent": 12.0}, "structure": {"cell": {"a": 4.09, "b": 9.828, "c": 10.768, "alpha": 79.69, "beta": 77.7, "gamma": 77.94}, "sites": [["Cu", "2i", 0.234, 0.0608, 0.0812], ["C", "2i", 0.1052, 0.3051, 0.2614], ["C", "2i", 0.1448, 0.7538, 0.4768], ["C", "2i", 0.3496, 0.5516, 0.1715], ["H", "2i", 0.084, 0.2674, 0.5471], ["H", "2i", 0.1804, 0.5864, 0.1019], ["H", "2i", 0.2413, 0.836, 0.4046], ["H", "2i", 0.3395, 0.659, 0.4799], ["H", "2i", 0.4065, 0.6429, 0.2018], ["H", "2i", 0.417, 0.514, 0.8697], ["S", "2i", 0.0522, 0.8246, 0.6263], ["S", "2i", 0.1461, 0.4557, 0.3149], ["S", "2i", 0.2104, 0.2803, 0.1077], ["I", "2i", 0.2434, 0.0923, 0.8272]], "relaxed_in": "r²SCAN+rVV10", "starting_structure": "a measured one from the Crystallography Open Database"}, "ground_state": {"method": "r²SCAN+rVV10", "program": "dft", "energy_above_hull_meV_per_atom": 90, "magnetic_order": "none"}, "notes_on_the_results": {"notes": ["Every transition is moved up by 0.82 eV, which makes the least direct gap 2.38 eV, as in HSE06. The band gap in HSE06 is 2.14 eV, and without phonons nothing is absorbed between the two.", "The transition across r²SCAN+rVV10's least direct gap, at Γ, is weak: its Kane energy 2|p|²/m is 0.05 eV, as a mean over polarisations. The first transition at that point whose mean Kane energy is 1 eV or more lies 1.91 eV higher.", "Some polarisation reaches 1 per μm at 2.38 eV, and at 2.80 eV all of them do, a spread of 0.42 eV. The first polarisation lies at 38° from b and the last at 31° from a, 66° apart.", "Up to 9 eV, the mean ε₂, smoothed, has peaks of 1.7 at 2.9 eV, 1.9 at 3.4 eV, 5.2 at 4.6 eV and 2.4 at 5.4 eV.", "The mean index rises by 0.1160 from 656 to 486 nm, for an Abbe number of 10.3, which doesn't count, since the crystal absorbs at or near those wavelengths.", "Sunlight (AM1.5G) offers 11.7 mA/cm² above the band gap of 2.14 eV, of which a film 500 nm thick on a mirror, with no reflection at its front, absorbs 7.1 by direct transitions. With only the radiative loss of a perfect absorber with that gap, a film's efficiency would be 12.0%.", "Spin–orbit coupling, which is left out, narrows the least direct gap by 0.09 eV, and may move the onsets by as much.", "The remaining notes are on the crystal's structure and ground state.", "Its volume ends 6% smaller than in the measured structure from which it began. The calculation leaves out thermal and zero-point expansion."]}, "run_times": {"this_property": ["HSE06 single point (28 atoms, 48 k-points): 34 s on 32 vCPUs (AMD EPYC).", "r²SCAN+rVV10 single point with independent-particle optics, 2 runs (28 atoms, 48 k-points): 28 s (1 k-point for the optics, 41 empty bands) and 4.0 min (87 empty bands) on 16 vCPUs (AMD EPYC).", "Together these used 90 vCPU-minutes."]}}